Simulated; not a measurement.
{"formula": "Ba5La3Ga4O16", "space_group": "P1", "property": "magnetic moments under pressure", "method": {"name": "r²SCAN, from cells of slightly less and more volume with the shape and atoms relaxed, at 0 K", "program": "dft", "known_error": "In our tests of r²SCAN on three strongly magnetic metals, the net moment's fall with pressure was within 12% of the measured one in two of them, but three times too small in YFe₂, and in 29 crystals whose d ln m/d ln V was 1 or more, another meta-GGA found no magnetic order in half, and typically differed by a factor of two in the rest."}, "notes": ["The remaining notes are on the crystal's structure and ground state.", "Without a U, r²SCAN can turn an insulating oxide or halide with moments into a metal.", "r²SCAN can give a metal moments that are too large, or that the real one lacks, and can choose the wrong order."], "caution": "Some of these results are doubtful; see the notes after them.", "values": {"log_moment_slope_with_log_volume": null, "hydrostatic_bulk_modulus_GPa": 85.3}, "structure": {"cell": {"a": 5.948, "b": 7.382, "c": 10.101, "alpha": 89.68, "beta": 89.59, "gamma": 89.6}, "sites": [["Ba", "1a", 0, 0, 0], ["Ba", "1a", 0.007, 0.1579, 0.3802], ["Ba", "1a", 0.4775, 0.8269, 0.4903], ["Ba", "1a", 0.5029, 0.3317, 0.1563], ["Ba", "1a", 0.9758, 0.5003, 0.6527], ["La", "1a", 0.4692, 0.6647, 0.8718], ["La", "1a", 0.5058, 0.1669, 0.7784], ["La", "1a", 0.9761, 0.6561, 0.272], ["Ga", "1a", 0.0011, 0.4505, 0.9864], ["Ga", "1a", 0.4775, 0.3929, 0.4939], ["Ga", "1a", 0.5031, 0.8721, 0.1542], ["Ga", "1a", 0.9745, 0.942, 0.6688], ["O", "1a", 0.1264, 0.6704, 0.0291], ["O", "1a", 0.2342, 0.3604, 0.8805], ["O", "1a", 0.2496, 0.9009, 0.2547], ["O", "1a", 0.2405, 0.9055, 0.7572], ["O", "1a", 0.2494, 0.4861, 0.3894], ["O", "1a", 0.394, 0.1622, 0.5385], ["O", "1a", 0.4845, 0.518, 0.6529], ["O", "1a", 0.4862, 0.0189, 1.0045], ["O", "1a", 0.6261, 0.6533, 0.1018], ["O", "1a", 0.7393, 0.9441, 0.259], ["O", "1a", 0.7415, 0.4025, 0.8942], ["O", "1a", 0.7303, 0.4528, 0.399], ["O", "1a", 0.7481, 0.8549, 0.7786], ["O", "1a", 0.8634, 0.172, 0.6406], ["O", "1a", 0.9785, 0.8152, 0.511], ["O", "1a", 0.9881, 0.3281, 0.1459]], "relaxed_in": "r²SCAN", "starting_structure": "a calculated one from the Materials Project"}, "ground_state": {"method": "r²SCAN", "program": "dft", "energy_above_hull_meV_per_atom": 38, "magnetic_order": "ferromagnetic", "kind_of_order_is_decided_in_this_method": false}, "notes_on_the_results": {"notes": ["With 2% less and more volume (steps of 0.02 in ln V), and the shape and atoms relaxed, in the same magnetic order, the pressure changes by +1.85 and −1.56 GPa, which is a bulk modulus of 85.3 GPa. Each 1% of volume changes a by 0.27%, b by 0.43% and c by 0.29%, and the angles too.", "The moments are too weak for a slope, at 0.042 μB per atom. From the squeezed cell to the stretched one, the integral of the spin density's size is 0.041, 0.042 and 0.042 μB per atom.", "Its elastic constants didn't settle whether the structure is mechanically stable, and these results are for it with its symmetry kept.", "The remaining notes are on the crystal's structure and ground state.", "The magnetic order is undecided, since a rougher run with opposed spins, which are slight within the atomic spheres, ended near or below parallel spins and wasn't followed up.", "The ground state's Fermi level lies about 0.1 eV below a gap of about 4.7 eV, with 1 hole between them for every 28 atoms. A functional without exact exchange, or a high symmetry, can spread out a carrier that the real crystal traps."]}, "run_times": {"this_property": ["r²SCAN relaxation in a fixed cell, 11 runs (28 atoms, 216 k-points, spin-polarised): from 7.2 min to 10 min (both of those: 6 steps) on 16 vCPUs (AMD EPYC), summing to 91 min."]}}